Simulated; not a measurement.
{"property": "XPS core-level shifts at a defect", "host": "crystalline InGaZnO₄, with Ga and Zn ordered in rows", "formula": "InGaZnO4", "space_group": "P2/m", "defect": "W on a site of In next to a vacancy of In", "symbol": "W_In–v_In(0)", "charge": 0, "series": ["Core-level shifts of W in crystalline InGaZnO₄, with Ga and Zn ordered in rows", "Core-level shifts of the host's atoms around a guest on a site of In next to a vacancy of In in crystalline InGaZnO₄, with Ga and Zn ordered in rows"], "method": "Every value is calculated by DFT, and not measured, in the plane-wave PAW program VASP 6.6.1. The cell has 168 sites, on a lattice from r²SCAN in our DFT code, with one mean-value k-point, a cutoff of 410 eV, a finer grid for the density than usual and the PAW files Ga_d_GW, In_d, O, W_sv and Zn. The start is the lowest state of this charge in an earlier search of many sites, shapes and spins, in r²SCAN and HSE06. Its relaxation is in the meta-GGA r²SCAN, as a closed shell. That state's bonds, charges and core levels are used to choose at most three atoms, within 5.5 Å of the defect. On that structure, r²SCAN, the screened hybrid HSE06 and the GGA PBEsol give each one's binding energy as the difference of two total energies (ΔSCF), without and with a whole core hole. Its electron leaves the cell, the valence electrons relax, and the atoms and the other core electrons are held. The hole has no spin, and there is no spin–orbit coupling. Such an energy holds a constant of the PAW file, so only its shift is given, from a reference in the same supercell. Our own code aligns each cell with the perfect one by its far atoms' core levels, and takes out the potential of a charged defect's images, as Kumagai and Oba's point charges (Phys. Rev. B 89, 195205) in the crystal's calculated static permittivity. Bader charges are from critic2, with the smooth valence density summed in the whole density's basins, so they can differ from all-electron ones. The warm-ups start from neutral atoms' density, which in a charged cell draws a harmless warning from VASP's mixer (BRMIX).", "definitions": "A positive shift is to a higher binding energy. It's that between two peaks of one sample, with one Fermi level, in the limit of few defects. A defect that moves the Fermi level also moves all the peaks together, which isn't counted. A charged defect's own potential is counted, with no screening by free carriers or by a nearby defect of the other sign. The initial-state part is from the Kohn–Sham core level in the ground state, and the screening part is the rest, which is negative where the electrons screen the hole better than at the reference. The final state is the one that an SCF with a closed shell reached, and there are no satellites, widths or intensities. Few atoms lie beside a dilute defect, so a shift doesn't show that its peak could be seen. A small v is a vacancy.", "lab_check": "This method missed its lab check, whose mark was a mean miss of 25%. On 36 shifts of a host's atom with one or two known bonds changed, r²SCAN's mean miss was 0.63 eV, or 56% of the measured shifts' mean size (59% in HSE06 and 52% in PBEsol). Of the 34 that were measured at 0.3 eV or more, it gave 33 the right sign and 1 almost no shift, but it gave the smaller shift of Si–H in silicon the wrong sign. All are lines of O, C, Si, Ge or As, so no metal's line was checked, and none was measured at a lone defect in a bulk crystal. They are of the same bond at a surface, at an interface or in a film, where its strain, screening and charge differ. Our shift was too large in 13 of the 14 where our defect was charged (mostly O–H), and too small in 15 of the 22 where it was neutral. On 6 shifts between two forms of a guest, mostly in heavily doped or implanted samples, r²SCAN's mean miss was 2.55 eV (89%), with every sign right. Most of that miss is from two shifts in SiO₂ between forms of opposite charge, which it made about 2.5 times too large.", "known_error": "In our tests in r²SCAN, a cell about twice as large moved 35 shifts at 16 charged defects by a mean 0.02 eV (1.5% of their mean size) and at most 0.08, and 12 shifts at 6 neutral ones by a mean 0.04 eV (6%) and at most 0.15, at a deep defect in silicon. A cutoff of 600 eV with harder PAW files for the light elements moved 20 shifts by a mean 0.01 eV (0.7%). Like atoms' core levels in the perfect cells differ by up to 0.04 eV, and mostly by under 0.01, so a shift of under 0.1 eV means little. Searching 61 defects again, with three times the random moves, found a lower state at 7 of their 183 stable charges (4%).", "lines": [{"line": "W 4f", "atom": "W1", "which": "the defect's own W", "neighbours_in_r²SCAN": "6 O at 1.83 to 2.17 Å", "Bader_charge_in_r²SCAN_e": 3.03, "against": "the line of W_Ga(+3) in the same crystal", "note": "With the hole the lowest empty level lies only 0.09 eV in r²SCAN and 0.09 eV in PBEsol above the highest filled one, at this k-point. So some charge may have fallen towards that hole, or another final state may lie close by, and this shift is less sure. With the hole in the reference the lowest empty level lies only 0.12 eV in r²SCAN and 0.13 eV in PBEsol above the highest filled one, at this k-point, and the far atoms feel only part of the charge that they do of a hole in the perfect crystal (66% in r²SCAN and 66% in PBEsol). So some charge may have fallen towards that hole, or another final state may lie close by, and this shift is less sure.", "shift_eV": {"r²SCAN": -1.15, "HSE06": -1.18, "PBEsol": -1.15}, "agreement_between_methods": "The three methods agree on the sign. They span 0.03 eV, or 3% of their mean size.", "parts_in_r²SCAN_eV": {"initial_state": -1.09, "screening": -0.06}, "alignment_and_images_included_in_r²SCAN_eV": -1.05, "reference_sites_in_r²SCAN": [{"neighbours": "5 O at 1.79 to 2.10 Å", "Bader_charge_e": 2.94}]}, {"line": "O 1s", "atom": "O3", "which": "the O whose bonds the defect changes most, or one of several such, which is on or near a site of its own, 1.8 Å from the nearest part of the defect", "neighbours_in_r²SCAN": "1 W at 1.83 Å, 1 Ga at 2.07 Å and 1 In at 2.43 Å", "Bader_charge_in_r²SCAN_e": -1.11, "against": "the line of O on the same kind of site in the perfect crystal", "shift_eV": {"r²SCAN": 0.87, "HSE06": 0.95, "PBEsol": 0.76}, "shift_from_the_mean_line_of_all_its_sites_eV": {"r²SCAN": 0.77, "HSE06": 0.85, "PBEsol": 0.63}, "agreement_between_methods": "The three methods agree on the sign. They span 0.19 eV, or 22% of their mean size.", "parts_in_r²SCAN_eV": {"initial_state": 1.08, "screening": -0.21}, "alignment_and_images_included_in_r²SCAN_eV": -0.16, "reference_sites_in_r²SCAN": [{"share": 0.25, "neighbours": "2 Ga at 1.88 to 2.15 Å and 2 Zn at 1.97 to 1.98 Å", "Bader_charge_e": -1.3, "shift_from_the_mean_eV": 0.07}, {"share": 0.25, "neighbours": "2 Ga at 1.89 to 1.90 Å and 2 Zn at 1.99 to 2.34 Å", "Bader_charge_e": -1.3, "shift_from_the_mean_eV": 0.27}, {"share": 0.25, "neighbours": "1 Zn at 1.98 Å and 3 In at 2.15 to 2.17 Å", "Bader_charge_e": -1.28, "shift_from_the_mean_eV": -0.24}, {"is_this_atom's": true, "share": 0.25, "neighbours": "1 Ga at 1.94 Å and 3 In at 2.21 to 2.23 Å", "Bader_charge_e": -1.3, "shift_from_the_mean_eV": -0.1}]}, {"line": "In 3d", "atom": "In15", "which": "the In whose bonds the defect changes most, or one of several such, which is on or near a site of its own, 3.3 Å from the nearest part of the defect", "neighbours_in_r²SCAN": "6 O at 2.06 to 2.43 Å", "Bader_charge_in_r²SCAN_e": 1.94, "against": "the line of In on the same kind of site in the perfect crystal", "shift_eV": {"r²SCAN": 0.4, "HSE06": 0.43, "PBEsol": 0.36}, "shift_from_the_mean_line_of_all_its_sites_eV": {"r²SCAN": 0.42, "HSE06": 0.45, "PBEsol": 0.38}, "agreement_between_methods": "The three methods agree on the sign. They span 0.07 eV, or 18% of their mean size.", "parts_in_r²SCAN_eV": {"initial_state": 0.44, "screening": -0.04}, "alignment_and_images_included_in_r²SCAN_eV": -0.16, "reference_sites_in_r²SCAN": [{"share": 0.5, "neighbours": "6 O at 2.17 to 2.23 Å", "Bader_charge_e": 1.94, "shift_from_the_mean_eV": -0.03}, {"is_this_atom's": true, "share": 0.5, "neighbours": "6 O at 2.15 to 2.21 Å", "Bader_charge_e": 1.94, "shift_from_the_mean_eV": 0.03}]}], "structure_in_r²SCAN": {"shape": "One W lies on a 6-fold site of In, with 6 O at 1.83 to 2.17 Å. A 6-fold site of In is empty, 3.21 Å from the W. The empty site of In is of kind 2 of 2, which has 6 O at 2.15 to 2.21 Å in the perfect crystal. The site of In that holds W is of kind 1 of 2, which has 6 O at 2.17 to 2.23 Å in the perfect crystal.", "largest_force_eV_per_Å": 0.03, "triplet_above_the_closed_shell_at_this_structure_and_k_point_eV": 2.45, "nearest_and_most_shifted_atoms": {"columns": "atom, x, y and z (Å from the defect's middle), Bader charge (e), and initial-state shift (eV; In 3d, O 1s and W 4f) from its own site in the perfect crystal, or for one of the defect's own atoms from its reference", "rows": ["W1 -1.604 -0.002 0.020 +3.03 -1.09", "O2 -0.442 -0.864 -1.094 -1.10 +1.05", "O3 -0.448 0.818 1.171 -1.11 +1.08", "O4 -1.799 -1.656 1.003 -1.23 +0.98", "O5 -1.702 1.644 -1.033 -1.24 +0.97", "O6 -3.242 0.805 0.931 -1.27 +0.59", "O7 -3.241 -0.866 -1.111 -1.30 +0.37", "O8 1.524 -2.073 1.122 -1.26 -0.65", "O9 3.444 1.059 1.089 -1.25 -1.27", "O10 1.592 2.095 -1.198 -1.26 -0.67", "O11 3.476 -1.047 -1.255 -1.28 -1.04", "In12 3.199 -2.747 -0.050 +1.95 -0.38", "In13 4.839 0.017 -0.027 +1.94 -0.58", "In14 3.243 2.792 0.000 +1.94 -0.51", "In15 0.026 2.847 -0.084 +1.94 +0.44", "O16 1.525 -0.031 3.239 -1.29 +0.02"]}, "references": {"W_Ga(+3)": "One W lies on a 5-fold site of Ga, with 5 O at 1.79 to 2.10 Å."}, "primitive_cell_Å": ["6.6346 0.0248 0.0275", "-1.6479 2.8543 0.0000", "1.6985 0.9806 8.6074"], "supercell_matrix": [[-2, -3, 1], [0, 3, -1], [-1, -3, -1]], "nearest_image_Å": 13.2}, "run_times": ["r²SCAN relaxation in VASP, with core levels and a triplet's single point, 2 runs (167 to 168 atoms): 2,508 to 3,158 s each on 16 vCPUs (AMD EPYC, Intel Xeon).", "r²SCAN relaxation of the perfect cell in VASP, with core levels (168 atoms): 1,183 s on 16 vCPUs (AMD EPYC).", "r²SCAN single point in VASP, and its Bader charges in critic2, 3 runs (167 to 168 atoms): 670 to 897 s each on 16 vCPUs (AMD EPYC, Intel Xeon).", "r²SCAN single points without a core hole and with each, in VASP, from a semilocal warm-up, 4 runs (167 to 168 atoms): 2,516 to 4,587 s each on 16 vCPUs (AMD EPYC).", "HSE06 single point without a core hole, in VASP, from a semilocal warm-up, 3 runs (167 to 168 atoms): 2,840 to 3,831 s each on 16 vCPUs (AMD EPYC).", "HSE06 single point with a core hole, in VASP, from a semilocal warm-up, 10 runs (167 to 168 atoms): 2,747 to 4,525 s each on 16 vCPUs (AMD EPYC, Intel Xeon).", "PBEsol single points without a core hole and with each, in VASP, from a semilocal warm-up, 4 runs (167 to 168 atoms): 609 to 3,202 s each on 16 vCPUs (AMD EPYC).", "PBEsol single point without a core hole, in VASP, from a semilocal warm-up (168 atoms): 293 s on 16 vCPUs (AMD EPYC)."]}